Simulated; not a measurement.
{"film": "amorphous Ga–Zn oxide (Ga:Zn = 1:1)", "defect": "one added H", "series": "Added H atoms in amorphous Ga–Zn oxide (Ga:Zn = 1:1), from site to site", "method": "Plane-wave PAW DFT in our DFT code, at the one k-point (¼, ¼, ¼) and at the film's own fixed lattice. r²SCAN found the structures, with the middle of a smooth cutoff at 330 eV in the searches and then at 540 eV. HSE06, DD-PBE0 and HISS are single points at those structures, at 510 eV. DD-PBE0 has 1/ε∞ = 0.306 of exact exchange, by the film's calculated ε∞, and HISS is a double range-separated hybrid. An even number of electrons was relaxed without spin, and then tested for a lower magnetic state in r²SCAN, but in the hybrids only at saddles with a narrow gap. \"HSE06, relaxed\" is no single point, but has each structure converged again in HSE06. At each charge DFT relaxed starting structures about the site, and for a full shell that stayed there a learned potential proposed more. The lowest form at the site was taken, which needn't be the lowest in the cell. Where hops were searched, it then settled, step by step, into any lower minimum that it reaches with its electrons kept, either over less than 0.2 eV or, if that minimum is no hop away, by a way no higher than its lowest hop. Values are for the settled form unless they say otherwise. H was searched throughout one sphere, of radius 3.5 Å about an O, so its forms lie at different places. At +1 it's a hydroxyl. At −1 it was searched as H⁻ on metal, and separately as a hydroxyl beside two electrons that metals trap within 4.2 Å of the H, and a level takes the lower of those in each method unless it says otherwise. That second search mostly began by drawing two metals together as the O between them made way. It had no learned potential, hops or settling, so how fast its form arises is unknown, and charge 0 wasn't started from it. A formation energy has the Fermi level at the conduction edge, counts O from ½O₂ and H from ½H₂ at rest, and has Kumagai and Oba's correction for a charge's images. A level (q/q′) is the Fermi level at which those charges tie. Levels are counted from the same method's conduction edge in the perfect cell, with its atoms at rest, so a negative one is in the gap and a positive one in the band. That edge is at Γ, from a 2×2×2 mesh. Electrons that spread over more than a quarter of the atoms are the band's, and give no value. Atoms' shares and charges, lengths and harmonic wavenumbers are r²SCAN's. A free energy adds the ideal gas and three modes for each atom that comes or goes, and no other change in the film's vibrations or edges. To see whether the glass itself had relaxed, each full shell's form was undone, with any missing O put back in the best of up to 25 holes. A form one hop away wasn't, and may include such a gain. It's the end of one of the lowest few hops, and others may end lower. In, Ga and Zn count as bonded to O within 2.65, 2.35 and 2.5 Å, and to H within 2.45, 2.2 and 2.25. A bond to O is broken or made if it passes that by 0.15 Å on both sides. Coordinates are in Å from the O, the vacant site, the H or the middle of two H.", "film's_making": "The film is modelled by 8 cubic, periodic and stoichiometric cells of 162 atoms, with no surface and no hydrogen of their own. A learned potential cooled each from a melt, at 10 K/ps from 1,900 to 700 K, at no pressure. r²SCAN relaxed the cells to zero pressure, though a cube keeps a shear stress of about 1 GPa, and aged them: it put a vacancy (neutral, and +2) or a proton at each O, or a hydride beside each metal atom, relaxed, undid that and relaxed again, and kept any form that was over 0.04 eV lower with no O–O or metal–metal bond. A wider search can still find lower ones. A sputtered or ALD film isn't made so, and its structure may differ.", "known_errors": "At 34 sites r²SCAN's search was repeated with twice the effort and another seed. Of their 60 forms, 49 kept their energy within 0.05 eV. Seven came out lower, by up to 0.4 eV (about 30% of r²SCAN's gap), and four higher, by up to 0.75. Forms in five compositions were relaxed again in cells eight times as large, in r²SCAN at the lower cutoff and with no new search. Some bare vacancies then gave their electrons to the band, and fell by 0.4 to 1.5 eV (30% of r²SCAN's gap or more), so the small cell can hold forms that a film wouldn't. They were all three neutral ones whose filled level lay within 0.3 eV of the conduction edge, three of 13 from there to 0.7, and seven of nine at +1 within 0.6, but none of 13 deeper forms. With electrons kept at the defect, 39 levels moved by 0.05 eV (root mean square; 4% of that gap), and 81 formation energies by 0.06, but 20 others, in which more than five atoms move over 0.5 Å, by 0.18 (15%). At the same structures, 16 r²SCAN levels differed in VASP by 0.04 eV, and 40 formation energies by 0.07 (root mean squares; 3 and 5% of the gap). From each method's conduction edge, 29 levels lay on average 0.57 eV higher in r²SCAN than in the RPA with G₀W₀'s edge, and 0.40 higher in HSE06 (19 and 14% of G₀W₀'s gap). DD-PBE0's and HISS's differed from the RPA's by 2 and 5% of it (root mean squares), though their gaps are 17% wider. Those tests were made before the hydroxyl was searched at −1. With about twice the starts its energy stayed within 0.05 eV at 17 of 24 sites, fell at six, by up to 0.3 eV (about 25% of r²SCAN's gap), and rose at one, by 0.4. A site then also starts from the whole cell's other minima, which lowered about one in eight, by a median of 0.3 eV and up to 1.2. Others may be missed by as much. In cells eight times as large, 20 forms with two electrons trapped beside one H were relaxed again too. Five of the nine whose filled level lay over r²SCAN's conduction edge or within 0.3 eV of it gave them to the band, but none of 11 deeper ones. With their electrons kept, their levels moved by 0.05 eV (root mean square; 3% of r²SCAN's gap). With the hydroxyl, 13 r²SCAN levels differed in VASP by 0.02 eV (2% of the gap), and 11 lay on average 0.57 eV over the RPA's, HSE06's 0.36 over, DD-PBE0's 0.04 under and HISS's 0.06 over (19, 12, 1 and 2% of G₀W₀'s gap). The correction for images puts its whole charge at the H, which by a model of two point charges lowers its level by about 0.02 eV.", "lab_check": "We found no measured thermodynamic level or formation energy of this defect in an amorphous film, so those and their trends with composition are unchecked. r²SCAN and HSE06 make H a shallow donor in crystalline ZnO, In₂O₃ and β-Ga₂O₃, as H or muonium is observed to be, while DD-PBE0 and HISS put its (+1/−1) level 0.3 eV under β-Ga₂O₃'s conduction edge. In dense amorphous InGaZnO₄ each method makes the lowest H⁺ stabler than the lowest H⁻ up to the conduction edge, in all eight cells, and in HSE06 no neutral atom was stable at any of 58 sites, as measured carriers and muons imply. A hydroxyl beside two trapped electrons, which was searched after that check, is stabler than the cell's lowest H⁺ at the edge in one of them in DD-PBE0 and HISS, and in none in r²SCAN or HSE06. With no bar set, H⁻'s filled level there (at the 50 or so sites where it stood out from the valence band) was on average 27% shallower in HSE06 than a measured state that grows with H but may be OH's, and 3 to 6% deeper in HISS and DD-PBE0. Five of hydrogen's harmonic wavenumbers in crystalline ZnO and In₂O₃ were 5.3% from measured ones in r²SCAN (root mean square, with the stretches' anharmonicity taken out), which just misses our bar of 5%. HSE06's gap of amorphous InGaZnO₄ is 21% under measured ones, and DD-PBE0's and HISS's are 8 to 9% over.", "cell": {"atoms": "Ga36 Zn36 O90", "side_Å": 12.64, "film's_density_g/cm³": 5.17}, "site": "cell 4, site 106, an O that was chosen at random, apart from its cell's others", "cell's_gap_eV": {"r²SCAN": 1.6, "HSE06": 2.83, "DD-PBE0": 4.1, "HISS": 3.76, "HSE06, relaxed": 2.86}, "calculated_static_permittivity_in_the_correction": 10.8, "charges": [{"charge": "+1", "starting_structures": "58, of which 15 went to another place or bonding", "hydrogen_is": "a hydroxyl", "hydrogen": [{"nearest_O_Å": 0.983, "next_O_Å": 1.9, "between_those_O_Å": 2.87, "nearest_O's_metals": "Ga at 1.98 Å (5 O), Zn at 2.08 Å (5 O), Zn at 2.25 Å (5 O)", "Bader_charge_e": 0.61}], "from_the_chosen_site_Å": 3.72, "film's_change": {"furthest_move": "Zn by 1.41 Å", "move_over_0.5_Å": "3 Zn and 3 O", "bonds_broken": "6 Zn–O", "bonds_made": "6 Zn–O"}, "atoms_within_3.5_Å_xyz": "H 0.00 0.00 0.00; O -0.09 -0.04 0.98; O 0.33 0.36 -1.83; Zn 0.97 -1.58 -1.64; Ga -1.74 -1.05 1.43; Zn -0.91 2.06 1.10; Zn 1.66 -0.68 1.88; O 2.30 -1.43 -0.08; O -2.22 1.55 -0.26; Ga 1.40 1.87 -1.58; O 0.89 2.76 0.07; O -0.87 -2.73 1.18; O -1.94 0.71 2.54; O -3.05 -1.26 0.23; Ga -1.09 0.32 -3.17", "H's_wavenumbers_cm⁻¹": [3393, 1023, 895], "formation_energy_eV": {"r²SCAN": -0.24, "HSE06": 0.0, "DD-PBE0": 0.46, "HISS": 0.23, "HSE06, relaxed": 0.03}, "of_which_the_images'_correction_in_r²SCAN_eV": 0.13}, {"charge": "0", "searched_without": "any start from the hydroxyl beside trapped electrons, which with one electron may be a form too, and the lowest", "starting_structures": "2, of which 2 gave electrons to the conduction band", "no_form": "r²SCAN found none here, and the hybrids weren't tried."}, {"charge": "−1", "searched_as": "H⁻ on metal", "starting_structures": "45, of which 5 went to another place or bonding and 1 gave electrons to the conduction band", "hydrogen_is": "H on metal", "hydrogen": [{"nearest_O_Å": 2.496, "its_metals": "Ga at 1.63 Å (5 O), Zn at 2.19 Å (4 O)", "Bader_charge_e": -0.47}], "from_the_chosen_site_Å": 4.5, "film's_change": {"furthest_move": "Zn by 0.53 Å", "move_over_0.5_Å": "1 Zn", "bonds_broken": "1 Zn–O", "bonds_made": "1 Zn–O"}, "atoms_within_3.5_Å_xyz": "H 0.00 0.00 0.00; Ga -0.81 1.35 -0.44; Zn 2.00 0.78 0.46; O 0.72 2.25 0.82; O -1.73 1.12 1.43; O 2.14 -1.07 0.80; Ga 0.75 -2.25 0.86; O 0.06 1.37 -2.20; O -2.13 -0.14 -1.52; O -0.10 -2.69 -0.75; Zn -1.35 -0.53 2.52; Zn 1.70 0.13 -2.46; Zn -1.91 -2.16 -1.17; O -0.41 -2.12 2.27; Zn -0.27 2.14 2.43; O 2.85 1.43 -1.23; Ga -1.25 0.42 -3.23", "H's_wavenumbers_cm⁻¹": [1616, 848, 745], "highest_filled_Kohn–Sham_level_with_over_8%_on_H,_where_near_or_over_the_valence_edge_eV": {"r²SCAN": -1.36, "HSE06": -2.39, "DD-PBE0": -3.6, "HISS": -3.21, "HSE06, relaxed": -2.41}, "formation_energy_eV": {"r²SCAN": 0.89, "HSE06": 0.69, "DD-PBE0": 0.15, "HISS": 0.32, "HSE06, relaxed": 0.67}, "of_which_the_images'_correction_in_r²SCAN_eV": 0.12, "a_lower_form_one_hop_away": {"hop": "from H on metal to a hydroxyl", "barrier_in_r²SCAN_eV": 1.6, "formation_energy_eV": {"r²SCAN": 0.43, "HSE06": 0.24, "DD-PBE0": -0.26, "HISS": 0.0, "HSE06, relaxed": 0.22}}, "to_add_for_a_free_energy_eV": {"for its H, against 0.05 bar of H₂": {"100 °C": 0.32, "250 °C": 0.44}}}, {"charge": "−1", "searched_as": "a hydroxyl beside two trapped electrons", "starting_structures": "85, of which 9 gave electrons to the conduction band, 20 went to another place or bonding and 1 trapped their charge elsewhere in the film. The structure given was relaxed from a minimum of another search in this cell", "hydrogen_is": "a hydroxyl", "hydrogen": [{"nearest_O_Å": 0.98, "next_O_Å": 1.81, "between_those_O_Å": 2.73, "nearest_O's_metals": "Ga at 1.88 Å (4 O), Zn at 2.05 Å (4 O)", "Bader_charge_e": 0.61}], "trapped_electrons": {"of_the_highest_filled_level": "Zn with 3 O has 24% (and gains 0.51 e), Ga with 3 O has 22% (and gains 0.67 e)", "closest_of_those_metals": "Zn–Ga at 2.29 Å, against 2.90 in the perfect film"}, "from_the_chosen_site_Å": 2.74, "film's_change": {"furthest_move": "Zn by 1.32 Å", "move_over_0.5_Å": "2 Zn, 3 O and 1 Ga", "bonds_broken": "1 Ga–O and 4 Zn–O", "bonds_made": "3 Zn–O"}, "atoms_within_3.5_Å_xyz": "H 0.00 0.00 0.00; O 0.91 0.30 0.22; O -1.77 0.23 -0.30; Ga 1.53 1.37 -1.20; Zn 1.17 -0.75 1.96; O 0.20 -0.50 -2.38; Ga -1.61 1.99 0.54; Ga -1.56 0.04 -2.17; O -0.69 -1.09 2.39; Zn 0.39 -2.47 -1.94; O 0.46 2.74 -1.70; Zn -1.43 -2.57 1.45; O 1.80 -2.48 1.52; O -0.09 3.34 0.78; O -1.77 1.72 2.41; O -0.66 -3.37 -0.49", "H's_wavenumbers_cm⁻¹": [3410, 1176, 747], "trapped_electrons'_Kohn–Sham_level_eV": {"r²SCAN": -0.62, "HSE06": -1.33, "DD-PBE0": -2.44, "HISS": -1.91, "HSE06, relaxed": -1.36}, "formation_energy_eV": {"r²SCAN": 0.9, "HSE06": 0.65, "DD-PBE0": 0.1, "HISS": 0.19, "HSE06, relaxed": 0.62}, "of_which_the_images'_correction_in_r²SCAN_eV": 0.14, "relaxed_at_+1,_in_r²SCAN_at_the_lower_cutoff": {"over_the_form_given_at_+1_eV": 0.97, "film's_furthest_atom_from_its_first_place_Å": 1.42}}], "level_(+1/−1)_from_the_conduction_edge_eV": {"r²SCAN": 0.57, "HSE06": 0.32, "DD-PBE0": -0.18, "HISS": -0.02, "HSE06, relaxed": 0.3}, "that_level_with_each_form_at_−1_eV": {"searched as H⁻ on metal": {"r²SCAN": 0.57, "HSE06": 0.34, "DD-PBE0": -0.16, "HISS": 0.04, "HSE06, relaxed": 0.32}, "searched as a hydroxyl beside two trapped electrons": {"r²SCAN": 0.57, "HSE06": 0.32, "DD-PBE0": -0.18, "HISS": -0.02, "HSE06, relaxed": 0.3}}, "that_level_with_the_lower_forms_one_hop_away_eV": {"r²SCAN": 0.34, "HSE06": 0.12, "DD-PBE0": -0.36, "HISS": -0.11, "HSE06, relaxed": 0.1}, "stable_charge_at_the_conduction_edge,_before_any_hop": {"r²SCAN": "+1", "HSE06": "+1", "DD-PBE0": "−1", "HISS": "−1", "HSE06, relaxed": "+1"}, "those_methods_agree_on_it": false, "notes": ["At charge +1, it settled outside the places or the bonding that were searched, and the values are for where it went.", "At charge +1, the film doesn't go back once the defect is undone, but in r²SCAN stays 0.27 eV over where it began.", "In the first form at −1, it settled outside the places or the bonding that were searched, and the values are for where it went.", "In the second form at −1, the film doesn't go back once the defect is undone, but in r²SCAN stays 0.31 eV over where it began."], "note_on_the_runs": "A run of rough relaxations has up to four, with the time of all and the steps of the longest.", "run_times": ["rough r²SCAN relaxations of a search, in our DFT code, 58 runs (162 to 163 atoms): 87 to 2,101 s each on 4 vCPUs (AMD EPYC, Intel Xeon).", "relaxations with a learned potential, and not DFT, 2 runs (163 atoms): 6 to 7 s each on one shared H100.", "r²SCAN relaxation and single point, in our DFT code, 5 runs (162 to 163 atoms): 146 to 316 s each on 8 vCPUs (AMD EPYC, Intel Xeon).", "single points in HSE06, DD-PBE0, HISS, with the search for lower states, in our DFT code, 3 runs (163 atoms): 39 to 69 s each on one H100.", "HSE06 relaxation and single point, in our DFT code, 3 runs (163 atoms): 22 to 26 s each on one H100.", "r²SCAN force constants by finite differences, in our DFT code, 3 runs (163 atoms): 274 to 424 s each on 8 vCPUs (AMD EPYC, Intel Xeon).", "the molecule H₂ in each method, in our DFT code (2 atoms): 50 s on one H200.", "rough r²SCAN relaxations of a search, in our DFT code (162 atoms): 8 s on one H200.", "r²SCAN relaxation and single point, in our DFT code (162 atoms): 13 s on one H200.", "single points in HSE06, DD-PBE0, HISS, with the search for lower states, in our DFT code (162 atoms): 40 s on one H200.", "HSE06 relaxation and single point, in our DFT code (162 atoms): 18 s on one H200.", "single points in r²SCAN, HSE06, DD-PBE0, HISS, with the search for lower states, in our DFT code (162 atoms): 104 s on one H200.", "single points in HSE06, with the search for lower states, in our DFT code (162 atoms): 31 s on one H200."]}